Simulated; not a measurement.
{"film": "amorphous In–Ga–Zn oxide (In:Ga:Zn = 3:1:2)", "defect": "one added H", "method": "Plane-wave PAW DFT in VASP 6.6.1, with the potentials In_d, Ga_d_GW, Zn, O and H, at 450 eV, in a periodic amorphous cell of about 72 metal atoms, made self-consistent at the one k-point (¼, ¼, ¼). Each run begins with a rough one in PBEsol, which in a charged cell gives a BRMIX warning, as it starts from neutral atoms. Every run is a single point at a structure that r²SCAN relaxed in our DFT code, in a cell that a learned potential had quenched. A defect's structure is a minimum from a search about one site. It needn't be the lowest there, nor its charge the stable one. The cell has one defect for about 100 O, and a uniform background cancels any charge. Its O are matched to the perfect film's by the least movement, which also names any vacant site, and a distance from the defect is from the nearest of that site and its H. r²SCAN and LAK are meta-GGAs, and HSE06 is a screened hybrid. A quadrupole coupling, as NMR sees it, is C_Q = eQV_zz/h, where V_zz is the largest principal value in size of the electric field gradient at the nucleus, with the atoms at rest and no spin. η is that tensor's asymmetry, from 0 to 1, and near 1 the sign of C_Q means little. Q is 2.85783 for ²H, −25.58 for ¹⁷O, 772 for ¹¹⁵In, 107 for ⁷¹Ga and 122 for ⁶⁷Zn, in mb (Pyykkö, Mol. Phys. 116, 1328, 2018), the last good to 8%. The cores are frozen, so their polarisation is left out. The atoms described are any H, any hydroxyl's O, the nearest metal to any H on metal and, where electrons are trapped, the nearby metal or pair of metals whose spheres gain most s electrons in r²SCAN. Beside an H, those must also match the metals that hold the electrons in our DFT code. If that leaves no O or no metal, the most changed one is added, which is that within 4 Å whose 1s level the defect moves most, up or down. In, Ga and Zn count as bonded to O within 2.65, 2.35 and 2.5 Å, and to H within 2.45, 2.2 and 2.25, and H to O within 1.3.", "film's_making": "The film is modelled by 7 cubic, periodic and stoichiometric cells of 168 atoms, with no surface and no hydrogen of their own. A learned potential cooled each from a melt, at 10 K/ps from 1,900 to 700 K, at no pressure. 1 more of this film's cells was dropped for beginning to crystallise. r²SCAN relaxed the cells to zero pressure, though a cube keeps a shear stress of about 1 GPa, and aged them: it put a vacancy (neutral, and +2) or a proton at each O, or a hydride beside each metal atom, relaxed, undid that and relaxed again, and kept any form that was over 0.04 eV lower with no O–O or metal–metal bond. A wider search can still find lower ones. A sputtered or ALD film isn't made so, and its structure may differ.", "known_errors": "Against PySCF's r²SCAN with all electrons in 11 small molecules, the gradients at In, Ga and Zn were on average 10 to 12% too small with the usual potentials, and 2 to 4% with semicore ones, which free the next s and p shells. With either they were about 4% too small at O, and 3% too large at H. In four cells of amorphous InGaZnO₄, semicore potentials raised In's by 10%, Ga's by 9% and Zn's by 4%. No value here is corrected for that. In five defects' cells with the usual potentials, a cutoff of 600 eV or four k-points moved an element's in r²SCAN by under 1% on average. No larger cell was tried, and no second code has repeated a film.", "lab_check": "Against seven measured couplings of Zn, Ga and O in crystalline oxides and hydroxides, r²SCAN's median miss was 20%, which misses our bar of 15%, LAK's 20% and HSE06's 18%. r²SCAN's were 20 to 26% too small at three Ga, 43% at the one Zn, and up to 17% too large at three O. With semicore potentials, which we tried afterwards, its median miss was 18%. We found none at In or H, or in a film.", "series": "Quadrupole couplings: added H atoms in amorphous In–Ga–Zn oxide (In:Ga:Zn = 3:1:2)", "cell": {"name": "cell 7, site 112", "atoms_with_no_defect": "In36 Ga12 Zn24 O96", "side_Å": 12.89, "film's_density_g/cm³": 6.19}, "charge": "−1", "hydrogen_is": "a hydroxyl", "atoms_within_4_Å_of_the_defect_or_described_below,_by_their_numbers_in_this_cell,_xyz_in_Å": "H 168: 0.00 0.00 0.00; O 138: -0.58 -0.72 0.40; O 150: 0.54 1.17 -1.04; Ga 38: -1.97 -0.64 -0.92; Zn 54: 0.65 -2.55 0.20; In 22: -0.95 -0.10 2.51; O 88: -0.37 1.99 1.77; Ga 36: 0.38 0.47 -2.77; In 25: -0.83 2.71 -0.23; O 79: -2.57 1.12 -0.56; O 148: -1.07 -0.68 -2.56; O 137: 2.44 -1.57 -0.17; In 31: 2.73 0.73 -0.87; O 112: 1.14 -0.25 2.74; O 101: -0.70 -3.06 -1.08; In 3: 1.71 1.97 2.19; O 126: 3.13 0.87 1.17; O 129: 2.15 -0.07 -2.80; In 19: 2.94 -1.15 1.90; O 163: -3.07 -0.20 2.40; O 166: -3.39 -1.78 -0.76; O 164: 0.92 3.88 0.09; Zn 56: -3.69 1.07 1.08; Ga 44: 1.09 -4.23 1.96", "about_this_form": ["A wider search in r²SCAN has since found a lower form at this site and charge.", "In r²SCAN this form's highest filled level lies over the conduction edge or within 0.3 eV of it, so in a larger cell the band may take its electrons.", "Its H is bonded as at charge +1, and metals nearby trap the two further electrons. Except in Ga-rich films with no In, such forms nearly always lie over their site's form at +1 in HSE06, even with the Fermi level at the conduction edge."], "nuclei": [{"nucleus": "²H of atom 168", "is": "a hydroxyl's H", "neighbours_(and_how_many_O_each_metal_has)": "nearest O at 1.007 and 1.66 Å; its O has Ga at 1.92 Å (4 O), Zn at 2.21 Å (3 O), In at 2.23 Å (6 O)", "C_Q_MHz": {"r²SCAN": 0.179, "LAK": 0.176, "HSE06": 0.18}, "η": {"r²SCAN": 0.05, "LAK": 0.06, "HSE06": 0.05}}, {"nucleus": "¹⁷O of atom 138", "is": "a hydroxyl's O", "neighbours_(and_how_many_O_each_metal_has)": "Ga at 1.92 Å (4 O), Zn at 2.21 Å (3 O), In at 2.23 Å (6 O); H at 1.007 Å", "from_the_defect_Å": 1.01, "in_the_perfect_film": "Ga at 1.82 Å (4 O), Zn at 1.91 Å (4 O), In at 2.13 Å (6 O)", "moved_from_there_Å": 0.3, "in_the_perfect_film_in_r²SCAN": {"C_Q_MHz": 5.44, "η": 0.31}, "C_Q_MHz": {"r²SCAN": 3.81, "LAK": -4.08, "HSE06": 3.89}, "η": {"r²SCAN": 0.95, "LAK": 0.93, "HSE06": 0.91}}, {"nucleus": "⁷¹Ga of atom 44", "is": "a metal with a share of the trapped electrons", "neighbours": "O at 1.87, 1.97 and 2.01 Å; nearest metal Zn at 2.47 Å", "from_the_defect_Å": 4.79, "in_the_perfect_film": "O at 1.85, 1.92, 1.96, 1.99 and 2.06 Å; nearest metal Zn at 2.91 Å", "moved_from_there_Å": 0.42, "s_electrons_gained_in_r²SCAN": 0.16, "in_the_perfect_film_in_r²SCAN": {"C_Q_MHz": -11.1, "η": 0.21}, "C_Q_MHz": {"r²SCAN": -26.9, "LAK": -28.6, "HSE06": -29.1}, "η": {"r²SCAN": 0.41, "LAK": 0.4, "HSE06": 0.39}}, {"nucleus": "⁶⁷Zn of atom 54", "is": "a metal with a share of the trapped electrons", "neighbours": "O at 1.92, 2.08 and 2.21 Å; nearest metal Ga at 2.47 Å", "from_the_defect_Å": 2.64, "in_the_perfect_film": "O at 1.91, 1.94, 1.97 and 2.12 Å; nearest metal In at 2.86 Å", "moved_from_there_Å": 0.6, "s_electrons_gained_in_r²SCAN": 0.07, "in_the_perfect_film_in_r²SCAN": {"C_Q_MHz": 27.9, "η": 0.47}, "C_Q_MHz": {"r²SCAN": 27.9, "LAK": 29.1, "HSE06": 29.8}, "η": {"r²SCAN": 0.76, "LAK": 0.7, "HSE06": 0.74}}], "other_atoms_within_4_Å": {"columns": "the atom (and its neighbours), its distance from the defect in Å, C_Q in MHz in the perfect film in r²SCAN, the same here in r²SCAN, LAK and HSE06, and η here in r²SCAN", "rows": ["O 150 (In2Ga) 1.66 4.81 3.55 3.34 3.78 0.18", "Ga 38 (4 O) 2.27 8.4 13.1 13.2 13.5 0.94", "In 22 (6 O) 2.69 244 -210 -210 -223 0.66", "O 88 (In3Zn) 2.69 -3.02 -3.24 -3.14 -3.38 0.42", "Ga 36 (4 O) 2.84 -12.6 17.8 17.8 18.4 0.70", "In 25 (6 O) 2.85 -132 -115 -114 -122 0.13", "O 79 (InGaZn2) 2.86 2.08 1.93 1.84 2.05 0.73", "O 148 (Ga3) 2.86 5.31 6.50 6.10 6.74 0.06", "O 137 (In3Zn) 2.91 -3.39 -3.06 -2.92 -3.22 0.32", "In 31 (6 O) 2.96 -66 -122 -120 -128 0.70", "O 112 (In3Ga) 2.98 4.64 3.64 3.42 3.85 0.16", "O 101 (Zn3, was GaZn3) 3.31 -3.15 -3.22 -3.08 -3.42 0.79", "In 3 (5 O) 3.40 234 234 231 246 0.42", "O 126 (In3) 3.45 3.66 3.76 3.45 3.95 0.30", "O 129 (InGa2) 3.53 4.95 5.07 4.64 5.34 0.83", "In 19 (6 O) 3.68 75 -175 175 -187 1.00", "O 163 (InZn3) 3.90 1.98 1.71 1.63 1.79 0.32", "O 166 (InGaZn) 3.91 4.44 -3.46 -3.33 -3.65 0.88", "O 164 (In2Ga) 3.99 3.57 4.01 3.72 4.28 0.44", "Zn 56 (4 O) 3.99 14.2 13.9 14.1 14.0 0.51"]}, "run_times": ["r²SCAN ground state, with core levels and field gradients, in VASP, 2 runs (168 to 169 atoms): 448 to 721 s each on 16 vCPUs (AMD EPYC).", "LAK ground state, with core levels and field gradients, in VASP (169 atoms): 549 s on 16 vCPUs (AMD EPYC).", "HSE06 ground state, with core levels and field gradients, in VASP (169 atoms): 2,870 s on 16 vCPUs (AMD EPYC)."]}